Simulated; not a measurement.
{"formula": "HgAlF5", "space_group": "Immm", "property": "effective masses", "method": {"name": "r²SCAN without spin–orbit coupling or phonons, as the bare bands' conductivity masses, averaged over each edge's carriers at 300 K", "program": "The DFT code and BoltzTraP2 26.3.1", "known_error": "We have no test on bands as narrow as its holes', whose masses depend strongly on the functional, and whose real carriers often hop as small polarons, while in our tests the electrons' masses of 12 semiconductors were 8% off HSE06's."}, "notes": ["A carrier's mass is the harmonic mean over directions.", "The distance to the next band is the least at one k-point, among the states within 0.1 eV of the edge.", "Spin–orbit coupling on its heavy atoms can change the masses markedly.", "Coordinates of k are in the reciprocal axes of the conventional cell.", "The remaining notes are on the crystal's structure and ground state.", "The gap of a halide in r²SCAN is typically 25 to 35% too narrow, by our tests.", "With spin–orbit coupling a gap in r²SCAN is usually too narrow, so it needn't be nearer the real one than the gap without."], "values": {"electron_mass_mₑ": 0.62, "electron_masses_by_direction_mₑ": {"along a": 0.59, "along c": 0.6, "along b": 0.66}, "electron_density_of_states_mass_mₑ": 0.61, "effective_density_of_conduction_states_at_300_K_per_cm3": 1.2e+19, "conduction_bottom_at": "Γ", "distance_to_the_next_conduction_band_eV": "over 5", "hole_mass_mₑ": 6.0, "hole_masses_by_direction_mₑ": {"along a": 3.0, "along b": 7.1, "along c": 37}, "hole_density_of_states_mass_mₑ": 8.8, "effective_density_of_valence_states_at_300_K_per_cm3": 6.6e+20, "valence_top_at": "zone-boundary point k = (0.5, 0.5, 0)", "distance_to_the_next_valence_band_eV": 0.41}, "structure": {"cell": {"a": 3.678, "b": 6.603, "c": 7.914}, "sites": [["Hg", "2a", 0, 0, 0], ["Al", "2c", 0.5, 0.5, 0], ["F", "2d", 0.5, 0, 0.5], ["F", "4h", 0, 0.2743, 0.5], ["F", "4i", 0, 0, 0.2751]], "relaxed_in": "r²SCAN", "starting_structure": "a calculated one, made by putting other elements into a structure from the Materials Project or the Crystallography Open Database and relaxing it with the learned potential PET-OMat"}, "ground_state": {"method": "r²SCAN", "program": "dft", "energy_above_hull_meV_per_atom": 46, "magnetic_order": "none"}, "notes_on_the_results": {"notes": ["Electrons, whose edge lies at Γ: 0.59 mₑ along a, 0.60 along c and 0.66 along b, with a harmonic mean of 0.62. Their density-of-states mass, with all bands and valleys, is 0.61 mₑ. At the edge's own wavevector, the next band lies 6.85 eV higher. Among the states within 0.1 eV of the edge, that vertical distance falls to about 6.39 eV."]}, "run_times": {"this_property": ["r²SCAN single point with band energies, 5 runs (7 atoms, 96 k-points): from 11 s (bands at 98 k-points) to 18 s (bands at 320 k-points) on 4 vCPUs (Intel Xeon), summing to 70 s.", "BoltzTraP2, band interpolation and Boltzmann transport (7 atoms, 3 bands, 446 irreducible k-points): 7 s on 4 vCPUs (AMD EPYC).", "Together these used 5.1 vCPU-minutes."]}}